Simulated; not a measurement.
{"formula": "CaNi4Cu", "space_group": "P-6m2", "property": "relaxed structure and formation energy", "method": {"name": "r²SCAN", "program": "dft", "known_error": "On magnetic metals in our tests, it missed measured formation enthalpies by 0.08 eV per atom and volumes by 2% on average. Its competing phases and elements may have used any of our builds. Put on one zero, their energies agreed within 0.13 meV per atom in nine of ten, but about one magnetic run in fifty ended in another state."}, "notes": ["A learned potential took the relaxation's first steps, and DFT finished it. No distortion of lower symmetry was looked for, except any that an order of spins or orbitals brings, so the crystal may be unstable against one.", "The hull is built from a list of measured and predicted phases of these elements, in the same method. Most of those were relaxed by a learned potential and then loosely by DFT, which in a few left the potential's cell as it was.", "In our tests the cohesive energies of 22 transition metals missed by 0.4 eV per atom on average, and a compound carries its elements' errors in proportion.", "The states at the Fermi level are averaged over about 0.1 eV.", "A label such as Ni1 counts that element's sites, in the structure's order.", "The formation energy is relative to fcc Ca, ferromagnetic fcc Ni and fcc Cu.", "Our list of phases has no other structure of this formula, so none was compared.", "r²SCAN can give a metal moments that are too large, or that the real one lacks, and can choose the wrong order."], "values": {"formation_energy_eV_per_atom": -0.09, "energy_above_hull_meV_per_atom": 0, "cohesive_energy_eV_per_atom": 4.19, "band_gap_eV": 0.0, "states_at_fermi_level_per_eV_per_atom": 0.67, "unenhanced_sommerfeld_coefficient_mJ_per_K2_per_mol_of_atoms": 1.58, "density_g_per_cm3": 6.9, "volume_Å3_per_atom": 13.57, "magnetic_order": "ferromagnetic", "kind_of_order_is_decided_in_this_method": true, "net_moment_μB_per_formula_unit": 1.82, "dimensions_of_bonding": 3, "is_polar": false, "nearest_neighbours_Å": {"Ni–Ni": 2.41, "Ni–Cu": 2.42, "Ca–Ni": 2.83}, "neighbours": {"Ca": "15 Ni (3 at 2.83 and 12 at 3.14 Å) and 3 Cu at 2.83 Å", "Ni1": "6 Ni at 2.41 Å, 3 Ca at 2.83 Å and 3 Cu at 2.83 Å", "Ni2": "6 Ni (2 at 2.41, 2 at 2.44 and 2 at 2.46 Å), 2 Cu at 2.42 Å and 4 Ca at 3.14 Å [icosahedron]", "Cu": "9 Ni (6 at 2.42 and 3 at 2.83 Å) and 3 Ca at 2.83 Å"}, "shortest_distances_of_other_pairs_Å": {"Ca–Ca": 3.91, "Cu–Cu": 3.91}, "lowest_mixture_of_other_formulas": [{"formula": "Ca2Ni7", "space_group": "R-3m", "share_of_atoms": 0.562, "formation_energy_eV_per_atom": -0.105, "structure_is_from": "the Materials Project"}, {"formula": "CaNiCu4", "space_group": "P-6m2", "share_of_atoms": 0.25, "formation_energy_eV_per_atom": -0.116, "structure_is_by_analogy": true}, {"formula": "Ni", "share_of_atoms": 0.188}], "energy_above_that_mixture_meV_per_atom": -2}, "structure": {"cell": {"a": 4.901, "c": 3.914}, "sites": [["Ca", "1a", 0, 0, 0], ["Ni", "1c", "1/3", "2/3", 0], ["Ni", "3k", 0.4992, 0.5008, 0.5], ["Cu", "1e", "2/3", "1/3", 0]], "relaxed_in": "r²SCAN", "before_relaxation": {"source": "a guess, made by putting other elements into another crystal's structure, and relaxing or resizing it with learned potentials", "space_group": "P-6m2", "cell": {"a": 4.899, "c": 3.914}, "sites": [["Ca", "1a", 0, 0, 0], ["Ni", "1c", "1/3", "2/3", 0], ["Ni", "3k", 0.499, 0.501, 0.5], ["Cu", "1e", "2/3", "1/3", 0]]}}, "notes_on_the_results": {"notes": ["The relaxed crystal is itself among the listed phases, one built by analogy with a form of LaNi₄Cu."]}, "run_times": {"relaxation_and_ground_state": ["The learned potential PET-OMat, first guess at the structure, which DFT may not use (6 atoms): 12 s on 4 vCPUs (AMD EPYC).", "r²SCAN single point, 5 runs (6 atoms): from 9 s (640 k-points, light settings) to 30 s (1,300 k-points, spin-polarised) on 4 vCPUs (AMD EPYC), summing to 84 s.", "r²SCAN single point, 2 runs (12 atoms, spin-polarised): 19 s (320 k-points, light settings) and 24 s (504 k-points) on 16 vCPUs (AMD EPYC).", "r²SCAN relaxation, 3 runs (spin-polarised, 4 steps): from 12 s (6 atoms, 640 k-points) to 44 s (12 atoms, 252 k-points) on 16 vCPUs (AMD EPYC), summing to 70 s.", "r²SCAN single point, 3 runs (spin-polarised, light settings): from 41 s (6 atoms, 640 k-points) to 7.3 min (12 atoms, 320 k-points) on 4 vCPUs (AMD EPYC), summing to 9.3 min.", "r²SCAN single point, 5 runs (12 atoms, spin-polarised, light settings): from 67 s to 2.2 min (both of those: 320 k-points) on 16 vCPUs, summing to 8.6 min.", "r²SCAN single point with band energies (6 atoms, 1,300 k-points, bands at 234 k-points, spin-polarised): 17 s on 16 vCPUs (AMD EPYC).", "Together these used 3.6 vCPU-hours."]}}